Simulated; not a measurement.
{"formula": "AsSe", "space_group": "P-3m1", "property": "orbital make-up of the electronic states", "method": {"name": "r²SCAN+rVV10, with Löwdin's projections of the states", "program": "our DFT code", "known_error": "In our tests on 61 crystals, our DFT code and VASP agreed within 0.05 eV on a centre and 1 point on a share nine times in ten, but another choice of orbitals often changes a share by 10 to 60% of itself, and typically moves a centre by 0.1 eV, or by 0.3 for an early metal's d and 0.7 for a metal's p."}, "notes": ["Our DFT code projects the states on free atoms' orbitals, made orthogonal by Löwdin's method, and our own script averages over energy, so counts and shares are approximate.", "A shell's centre is the mean energy of the middle 80% of its filled states, over all its element's atoms, and its marks are the means around their 10% and 90% points. Its count includes its share of the bonds, so a formally empty shell has one too.", "Energies are from the Fermi level, and states are counted down to −17 eV. A shell may have gaps between its marks, so its centre is a mean and needn't be a level. Weight in a distant band can pull a mark far out, and the centre too.", "Densities of states are of both spins, and are converged to about 5%, except beside narrow peaks and in dips. Those at the Fermi level are averaged over about 0.1 eV, so beside a steep edge they take in its tail.", "The rest of the states lies in shells that aren't named, such as most elements' outer s, or in no orbital, as between the atoms.", "These states are calculated without spin–orbit coupling, which would split Se 4p."], "caution": "The crystal's structure or ground state is in some doubt; see the notes after the results.", "values": {"filled_shells": {"As 4s": {"electrons_per_atom": 1.9, "centre_eV": -11.05, "lower_mark_eV": -15.0, "upper_mark_eV": -3.3}, "As 4p": {"electrons_per_atom": 2.9, "centre_eV": null, "lower_mark_eV": null, "upper_mark_eV": -2.2}, "Se 4p": {"electrons_per_atom": 4.3, "centre_eV": -3.74, "lower_mark_eV": -7.7, "upper_mark_eV": -1.4}}, "states_at_the_fermi_level_per_eV_per_atom": 0.011, "mean_states_per_eV_per_atom_in_ranges_from_the_fermi_level": {"−1.5 to 0 eV": 0.25, "−0.3 to 0 eV": 0.027, "0 to 0.3 eV": 0.027, "0 to 1.5 eV": 0.53}, "shares_at_the_fermi_level_percent": {"As 4p": 63, "Se 4p": 19, "As 4s": 5, "the rest": 12}, "states_at_the_fermi_level_per_eV_per_atom_of_its_element": {"As 4s": 0.001, "As 4p": 0.013, "Se 4p": 0.004}}, "structure": {"cell": {"a": 3.76, "c": 22.544}, "sites": [["As", "2c", 0, 0, 0.1303], ["As", "2d", "1/3", "2/3", 0.2856], ["As", "2d", "1/3", "2/3", 0.529], ["Se", "2c", 0, 0, 0.3504], ["Se", "2d", "1/3", "2/3", 0.0658], ["Se", "2d", "1/3", "2/3", 0.7918]], "relaxed_in": "r²SCAN+rVV10", "starting_structure": "a guess, made by putting other elements into a known structure and scaling its cell"}, "ground_state": {"method": "r²SCAN+rVV10", "program": "our DFT code", "energy_above_hull_meV_per_atom": 35, "magnetic_order": "none"}, "notes_on_the_results": {"notes": ["Part of As 4p lies far down, among the s bands, which pull its lower mark down to −11.2 eV, and can pull its centre too, which comes out at −4.79 eV, so neither is given as a value.", "Within 1.5 eV of the Fermi level the density of states, per eV and atom and averaged over about 0.1 eV, is highest (0.91) at +1.15 eV. Within 1.5 eV of the Fermi level it is lowest (0.008) at +0.05 eV.", "The remaining notes are on the crystal's structure and ground state.", "Another structure of this formula, a measured one (COD 9013605) in space group P2_1/c, made of separate As₄Se₄ molecules, lies 30 meV per atom below the crystal.", "The ground state's bands, in r²SCAN+rVV10, touch or overlap only slightly, and that functional can close a real gap."]}, "run_times": {"this_property": ["Our DFT code, r²SCAN+rVV10 single point with density of states (12 atoms, 243 k-points, 1,200-point k-mesh for the density of states): 20 s on 16 vCPUs (AMD EPYC)."]}}